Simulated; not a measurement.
{"formula": "C12H11Br2CuN3", "space_group": "P2_1", "property": "Bader charges", "method": {"name": "r²SCAN+rVV10, with Bader's analysis of the density", "program": "our DFT code", "known_error": "In our tests on over 100 crystals, our DFT code's and VASP's mean charges of an element differed by 0.01 e in the median, and by about 0.3 e at most, in perchlorates, where our DFT code's match a calculation with all the electrons."}, "notes": ["Sites are numbered by element in the order of the structure's list, and are given only where an element's atoms differ by 0.05 e or more.", "A Bader charge is not an oxidation state: in a salt it's usually smaller, and in an alloy it also counts how the atoms share the space.", "Our own script averages the atoms' charges, and gives any maximum of the density on a bond between two like atoms of a non-metal or metalloid to those atoms.", "The remaining notes are on the crystal's structure and ground state.", "r²SCAN binds monovalent Cu in halides too weakly against divalent Cu and the metal, by 0.3 to 0.5 eV for each Cu atom in our tests against measurement. So it makes the real CuCl, CuBr and CuI unstable, and halides with less Cu too stable.", "Without a U, the gap in r²SCAN+rVV10 of a compound with moments on an open d shell can be several times too narrow.", "r²SCAN+rVV10 can choose the wrong magnetic order, or give one to a crystal that really has none."], "caution": "The crystal's structure or ground state is in some doubt; see the notes after the results.", "structure": {"cell": {"a": 8.812, "b": 6.471, "c": 11.109, "beta": 90.22}, "sites": [["Cu", "2a", 0.1254, -0.0047, 0.4403], ["C", "2a", 0.0234, 0.6361, 0.9207], ["C", "2a", 0.0652, 0.1174, 0.1829], ["C", "2a", 0.1314, 0.4472, 0.7209], ["C", "2a", 0.1708, 0.562, 0.9226], ["C", "2a", 0.223, 0.2026, 0.1827], ["C", "2a", 0.2251, 0.4633, 0.8208], ["C", "2a", 0.2461, 0.9686, 0.7028], ["C", "2a", 0.343, 0.054, 0.2309], ["C", "2a", 0.3903, 0.9981, 0.7533], ["C", "2a", 0.4056, 0.0345, 0.5565], ["C", "2a", 0.4382, 0.0545, 0.4323], ["C", "2a", 0.4933, 0.0419, 0.6616], ["N", "2a", 0.0099, 0.0252, 0.2827], ["N", "2a", 0.2566, 0.9916, 0.5831], ["N", "2a", 0.3254, 0.0308, 0.3587], ["H", "2a", 0.0251, 0.2098, 0.0008], ["H", "2a", 0.1396, 0.9379, 0.7469], ["H", "2a", 0.1695, 0.3711, 0.6398], ["H", "2a", 0.2259, 0.3434, 0.2374], ["H", "2a", 0.2415, 0.5795, 1.002], ["H", "2a", 0.2518, 0.2447, 0.0906], ["H", "2a", 0.3376, 0.3967, 0.8176], ["H", "2a", 0.3305, 0.9025, 0.1871], ["H", "2a", 0.3866, 0.5732, 0.3321], ["H", "2a", 0.4559, 0.1146, 0.2096], ["H", "2a", 0.4473, 0.5881, 0.5993], ["Br", "2a", 0.0997, 0.5606, 0.4327], ["Br", "2a", 0.4339, 0.9902, 0.9197]], "relaxed_in": "r²SCAN+rVV10", "starting_structure": "a measured one from the Crystallography Open Database"}, "values": {"mean_charges_e": {"Cu": 1.03, "C": 0.23, "N": -1.3, "H": 0.07, "Br": -0.36}, "charges_of_unlike_sites_e": {"C1": -0.03, "C2": 0.51, "C3": 0.52, "C4": -0.04, "C5": 0.01, "C6": -0.02, "C7": 0.52, "C8": 0.39, "C9": -0.14, "C10": 0.42, "C11": 0.67, "C12": -0.04, "H1": 0.07, "H2": 0.09, "H3": 0.12, "H4": 0.06, "H5": 0.08, "H6": 0.03, "H7": 0.08, "H8": 0.02, "H9": 0.1, "H10": 0.04, "H11": 0.1, "Br1": -0.6, "Br2": -0.12}, "mean_basin_volumes_Å3": {"Cu": 11.6, "C": 9.9, "N": 12.7, "H": 6.3, "Br": 35.5}}, "ground_state": {"method": "r²SCAN+rVV10", "program": "our DFT code", "energy_above_hull_meV_per_atom": 281, "magnetic_order": "ferromagnetic", "kind_of_order_is_decided_in_this_method": false}, "notes_on_the_results": {"notes": ["The basins leave out 3% of the cell, where the density is under 0.001 electrons per bohr³.", "The remaining notes are on the crystal's structure and ground state.", "The magnetic order is undecided, since the lowest states are too close to rank with confidence."]}, "run_times": {"this_property": ["Our DFT code, r²SCAN+rVV10 single point with Bader charges (58 atoms, 72 k-points, spin-polarised): 2.3 min on 16 vCPUs (AMD EPYC)."]}}